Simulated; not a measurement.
{"formula": "OsAl", "space_group": "Pm-3m", "property": "surface energy and work function", "of": {"face": "(1 0 0)", "terminations": ["Os, with Al at 1.50 Å beneath it as cut", "Al, with Os at 1.50 Å beneath it as cut"]}, "method": {"name": "r²SCAN on a slab", "program": "dft", "known_error": "In our r²SCAN tests, work functions were 0.2 eV too low on average and up to 0.7 (37 faces of 16 crystals), and five elements' mean surface energies within 21% of measurement; compounds' are untested."}, "notes": ["The surface stress is rough: in our test on one face of a metal, it went from 0.8 to 1.9 N/m with the mesh and the thickness.", "The cut breaks 44.5 Os–Al (2.60 Å), 11.1 Al–Al (3.00 Å) and 11.1 Os–Os (3.00 Å) bonds per nm², for the two new faces together.", "The slab's two sides differ, so its energy and stress are their means, and any pair of numbers is in the order of the terminations.", "The slab is bare and stoichiometric. A learned potential (PET-OMat) chose its cut and starting positions, from which r²SCAN relaxed it, with its middle held. A reconstruction may have been missed, and no other thickness was tried.", "The values leave out spin–orbit coupling."], "structure": {"cell": {"a": 2.997}, "sites": [["Os", "1a", 0, 0, 0], ["Al", "1b", 0.5, 0.5, 0.5]], "relaxed_in": "r²SCAN", "starting_structure": "a calculated one from the Materials Project", "slab": {"atoms": 20, "thickness_A": 15.0, "surface_cell": {"a": 4.24, "b": 4.24, "gamma": 90.0}}}, "values": {"mean_surface_energy_J_per_m2": 2.92, "work_function_eV": [5.31, 3.05], "mean_tensile_surface_stress_averaged_over_directions_N_per_m": -0.3, "outer_atoms_move_out_from_slab_middle_A": [{"Os": -0.02}, {"Al": -0.18}]}, "ground_state": {"method": "r²SCAN", "program": "dft", "energy_above_hull_meV_per_atom": 30, "magnetic_order": "none"}, "notes_on_the_results": {"notes": ["Relaxing doubles the face's cell.", "Another cut of this face gives 2.91 J/m²."]}, "run_times": {"this_property": ["The learned potential PET-OMat, first guess at the structure, which DFT may not use (2 atoms): 7 s on 4 vCPUs (Intel Xeon).", "The learned potential PET-OMat, screening and relaxations of candidate slabs, 3 runs (at most 112 atoms): from 27 s (1 face) to 47 s (7 faces) on 16 vCPUs, summing to 1.7 min.", "r²SCAN relaxation in a fixed cell (14 atoms, 117 k-points, cell with vacuum, 5 steps): 13 s on 16 vCPUs (AMD EPYC).", "r²SCAN single point, 4 runs: from 8 s (4 atoms, 3,718 k-points) to 78 s (14 atoms, 247 k-points, cell with vacuum) on 4 vCPUs, summing to 2.7 min.", "r²SCAN relaxation in a fixed cell, 3 runs (cell with vacuum): from 17 s (20 atoms, 91 k-points, 6 steps) to 24 s (20 atoms, 81 k-points, 5 steps) on 16 vCPUs (AMD EPYC), summing to 62 s.", "r²SCAN single point, 3 runs (cell with vacuum): from 19 s (20 atoms, 190 k-points) to 39 s (36 atoms, 104 k-points) on 16 vCPUs (AMD EPYC), summing to 79 s.", "r²SCAN single point (4 atoms, 4,180 k-points): 16 s on 4 vCPUs (AMD EPYC).", "Together these used 81 vCPU-minutes.", "These runs were for 4 cuts of its faces together."]}}